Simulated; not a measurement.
{"formula": "Cs2PaI8", "space_group": "C2/m", "property": "orbital make-up of the electronic states", "method": {"name": "r²SCAN+rVV10, with Löwdin's projections of the states", "program": "our DFT code", "known_error": "In our tests on 61 crystals, our DFT code and VASP agreed within 0.05 eV on a centre and 1 point on a share nine times in ten, but another choice of orbitals often changes a share by 10 to 60% of itself, and typically moves a centre by 0.1 eV, or by 0.3 for an early metal's d and 0.7 for a metal's p."}, "notes": ["Our DFT code projects the states on free atoms' orbitals, made orthogonal by Löwdin's method, and our own script averages over energy, so counts and shares are approximate.", "A shell's centre is the mean energy of the middle 80% of its filled states, over all its element's atoms, and its marks are the means around their 10% and 90% points. Its count includes its share of the bonds, so a formally empty shell has one too.", "Energies are from the Fermi level, and states are counted down to −12 eV, or −17 for Cs 5p, Pa 6d and I 5p. A shell may have gaps between its marks, so its centre is a mean and needn't be a level. Weight in a distant band can pull a mark far out, and the centre too.", "In reality the 5f states of Pa are much changed by spin–orbit coupling and by correlation, which are left out, so their figures are only a rough guide.", "Densities of states are of both spins, and are converged to about 5%, except beside narrow peaks and in dips. Those at the Fermi level are averaged over about 0.1 eV, so beside a steep edge they take in its tail.", "The empty d shell of Cs isn't projected on, though those of Ca, Sr and Ba are. So the other atoms' figures take in part of that weight, and can read up to about a fifth higher than they would beside one of those three.", "The rest of the states lies in shells that aren't named, such as most elements' outer s, or in no orbital, as between the atoms. Most metals' empty p shells aren't projected on, so their neighbours' counts and shares take in part of that weight.", "The d shell of Pa is wide enough to take in part of the neighbours' states, so its weight in the filled states and at the Fermi level can be too high.", "These states are calculated without spin–orbit coupling, which would split Cs 5p and I 5p.", "The remaining notes are on the crystal's structure and ground state.", "Few compounds of Pa have been made, so a missing competing phase is likelier than usual.", "Without a U, r²SCAN+rVV10 can turn an insulating oxide or halide with moments into a metal.", "r²SCAN+rVV10 can give a metal moments that are too large, or that the real one lacks, and can choose the wrong order."], "caution": "The crystal's structure or ground state is in some doubt; see the notes after the results.", "values": {"filled_shells": {"Cs 5p": {"electrons_per_atom": 6.0, "centre_eV": -8.74, "lower_mark_eV": -8.8, "upper_mark_eV": -8.6}, "Pa 6d": {"electrons_per_atom": 2.8, "centre_eV": null, "lower_mark_eV": null, "upper_mark_eV": -2.7}, "Pa 5f": {"electrons_per_atom": 1.6, "centre_eV": -2.3, "lower_mark_eV": -2.8, "upper_mark_eV": -1.6}, "I 5p": {"electrons_per_atom": 5.2, "centre_eV": -2.55, "lower_mark_eV": -3.8, "upper_mark_eV": -1.4}}, "states_at_the_fermi_level_per_eV_per_atom": 0.2, "mean_states_per_eV_per_atom_in_ranges_from_the_fermi_level": {"−1.5 to 0 eV": 0.28, "−0.3 to 0 eV": 0.067, "0 to 0.3 eV": 0.34, "0 to 1.5 eV": 0.91}, "shares_at_the_fermi_level_percent": {"Pa 5f": 70, "I 5p": 28, "the rest": 1}, "states_at_the_fermi_level_per_eV_per_atom_of_its_element": {"Pa 6d": 0.0, "Pa 5f": 1.53, "I 5p": 0.077}}, "structure": {"cell": {"a": 16.093, "b": 11.704, "c": 6.638, "beta": 105.71}, "sites": [["Cs", "4i", 0.2904, 0, 0.9353], ["Pa", "2a", 0, 0, 0], ["I", "4i", 0.1597, 0, 0.3523], ["I", "4i", 0.4877, 0, 0.7361], ["I", "8j", 0.0798, 0.1793, 0.8045]], "relaxed_in": "r²SCAN+rVV10", "starting_structure": "a calculated one from the Alexandria database"}, "ground_state": {"method": "r²SCAN+rVV10", "program": "our DFT code", "energy_above_hull_meV_per_atom": 103, "magnetic_order": "ferromagnetic", "kind_of_order_is_decided_in_this_method": false}, "notes_on_the_results": {"notes": ["Part of Pa 6d lies far down, among the s bands, which pull its lower mark down to −12.9 eV, and can pull its centre too, which comes out at −4.63 eV, so neither is given as a value.", "Within 1.5 eV of the Fermi level the density of states, per eV and atom and averaged over about 0.1 eV, is highest (3.34) at +0.55 eV. It stays above half of that from +0.43 to +0.83 eV. Within 1.5 eV of the Fermi level it is lowest (0.000) at the upper end of that range.", "The remaining notes are on the crystal's structure and ground state.", "The crystal's strongest bonds, judged by their lengths, formed layers before its relaxation, and now form a three-dimensional network.", "The magnetic order is undecided, since no order with opposed spins was tried."]}, "run_times": {"this_property": ["Our DFT code, r²SCAN+rVV10 single point with density of states, 3 runs (11 atoms, 539-point k-mesh for the density of states, spin-polarised): from 3.3 min (96 k-points) to 6.2 min (324 k-points) on 16 vCPUs (Intel Xeon), summing to 13 min."]}}